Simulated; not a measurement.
{"formula": "In2Si2O7", "space_group": "C2/m", "property": "point defect", "of": {"defect": "Al on Si's site"}, "method": {"name": "HSE06 supercell at one k-point, with the atoms held where r²SCAN left them after a search in PBEsol, and corrected for its size", "program": "VASP 6.6.1, with our DFT code for the band gap and the permittivities, and pydefect 0.10.1 for the correction", "known_error": "Only two deep acceptors' levels were checked, which were 0.06 and 0.13 eV deeper than measured."}, "notes": ["Charges from +3 to −1 were calculated, in a supercell of 88 atoms whose images lie 10.3 Å apart. There, at one mean-value k-point, away from Γ, VASP relaxed 13 defect structures with PBEsol, and then, with r²SCAN, the best at each charge that the defect held. A relaxation stops, often at its first step in the second functional, once it is predicted to gain under 4 meV more in the first or 8 meV in the second, and that gain is counted. One that runs out of steps may have up to 50 meV left. The size correction (after Kumagai and Oba) uses a static permittivity of 7.6 to 10.3 by axis.", "The remaining notes are on the crystal's structure and ground state.", "The gap in r²SCAN is typically 20 to 30% too narrow, by our tests."], "caution": "Some of these results are doubtful; see the notes after them.", "structure": {"cell": {"a": 6.65, "b": 8.634, "c": 4.711, "beta": 102.82}, "sites": [["In", "4g", 0, 0.3078, 0], ["Si", "4i", 0.2201, 0, 0.4101], ["O", "2c", 0, 0, 0.5], ["O", "4i", 0.3897, 0, 0.7171], ["O", "8j", 0.2348, 0.1557, 0.2186]], "relaxed_in": "r²SCAN", "starting_structure": "a measured one from the Crystallography Open Database"}, "values": {"stable_charges": null, "transition_levels": null}, "ground_state": {"method": "r²SCAN", "program": "our DFT code", "energy_above_hull_meV_per_atom": 0, "magnetic_order": "none"}, "notes_on_the_results": {"notes": ["VASP then ran HSE06 on three of the defect's structures and on the perfect cell, with the atoms held. Those are the states that were stable in r²SCAN or might become so, and the hybrid hasn't tested any other charge. The valence-band top is the perfect cell's highest level, moved by r²SCAN's step from its k-point to the true top, and the gap of 4.7 eV is HSE06's by our DFT code.", "Its levels in HSE06 aren't settled, since not every run finished soundly.", "Counting from the valence-band top, the study from r²SCAN's energies, in the same gap, has (+1/0) at 0.37 eV; (0/−1) at 1.40 eV. Not all of that study's levels are settled.", "These further numbers aren't settled. By HSE06's own states, at 0 and −1, (0/−1) lies 1.16 eV above the valence-band top."]}, "run_times": {"this_property": ["Our DFT code, r²SCAN single point (11 atoms, 80 k-points): 7 s on 4 vCPUs (AMD EPYC).", "Our DFT code, HSE06 single point with band energies (11 atoms, 48 k-points, bands at 3 k-points): 27 s on 16 vCPUs (AMD EPYC).", "Our DFT code, r²SCAN single point with band energies (11 atoms, 144 k-points, bands at 4 k-points): 11 s on 4 vCPUs (AMD EPYC).", "Our DFT code, r²SCAN DFPT Γ-point phonons, permittivity and Born charges with their ground state (11 atoms, 80 k-points, further k-points of its own for the field's response): 21 s on 16 vCPUs (AMD EPYC).", "pydefect, finite-size charge corrections, 14 runs: 1 to 3 s each on 4 vCPUs (AMD EPYC), summing to 29 s.", "Its runs, timed or not, include those on the perfect crystal, and the semilocal search for the defect's structures."]}}